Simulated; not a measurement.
{"material": "AuCu₃ on AlN(10-10)", "family": "contacts to nitride semiconductors", "design": {"semiconductor": "AlN", "face": "(10-10)", "contact": "AuCu3"}, "name": "AuCu₃ on AlN(10-10)", "semiconductor": "AlN", "semiconductor_face": "(10-10)", "contact": "AuCu3", "contact_structure": "relaxed from COD 9013496", "contact_space_group": "Pm-3m", "spin": "none, so any magnetic order is left out", "terminating_element": null, "segregated_element": null, "method": "Periodic cells of alternating semiconductor and contact, each with two interfaces and its own orientation of the contact, which takes the strain. The learned potential PET-MAD chose each cell's endings and arrangement. Our DFT code then relaxed all but the semiconductor's middle in r²SCAN (PAW, 480 eV). A barrier joins r²SCAN's Fermi level to the bulk's HSE06 band edges through the electrostatic potential in that middle, with spin–orbit coupling in the valence edge. It and the interface energy are means of the cell's two interfaces. The interface energy is against the bulk semiconductor and the strained contact, whose strain energy is the learned potential's, at the chemical potentials given, which are in the middle of any range that is left free, and against the pure element for any added atoms. That with no reservoir has each cell at the potentials that favour it least, of those that the two crystals allow. A relaxation has settled once its forces are under 0.12 eV/Å and the next step promises under 0.03 eV, or once they are under 0.35 eV/Å and two steps have gained under 0.03 eV.", "check_against_measurements": {"summary": "This method failed its comparison with measurements on such contacts. Against published electron barriers of 13 contacts on GaN and AlN, it was 1.16 eV off (root mean square), though studies of n-type and p-type layers differ by more than that among themselves. Within one study, the difference between two contacts was 1.00 eV off, which is worse than the 0.42 eV of predicting none. AlGaN₂, BN, most compounds and interface energies are unchecked. That comparison came before the search was made to favour stoichiometric faces, and a rerun of most of its cases was still worse than predicting none. The calculated gaps of GaN and AlN are 3.15 and 5.61 eV, against a measured 3.43 (Liu et al., MRS Proceedings) and 6.02 (Physical Review B 82, 075208, 2010). So these values are this method's, and aren't known to be a real contact's.", "properties": {}}, "notes": ["with one cell, the barrier is that of the arrangement found, and another search could give a different one", "every interface is clean and at 0 K; the search lets the outer 3 to 4 Å of each crystal mix, which for a reactive metal can take up most or all of the contact, as that may be only 11 Å thick", "the search is short and can miss the lowest arrangement, and the barriers have no image lowering or band bending", "the k-mesh is shifted to leave out the zone's centre, so states at a band's very edge aren't sampled; a negative barrier means that the Fermi level lies in the band, and its size is rough", "VASP supplied the band edges' small steps from the k-mesh to the true extrema, and the spin–orbit shift", "in choosing the cells, any more or less N than a stoichiometric face has was priced at whichever end of the semiconductor's range of chemical potentials favours it least"], "electron_barrier_eV": 2.99, "hole_barrier_eV": 2.62, "hse06_band_gap_eV": 5.61, "interface_energy_J_per_m2": 2.19, "interface_energy_with_no_reservoir_J_per_m2": 2.2, "values_are": "means over the cells", "cells_without_a_result": 0, "barrier_standard_error_eV": 0.27, "barrier_standard_error_is": "from the 0.27 eV by which such a contact's cells usually scatter", "chemical_potentials_against_the_elements_eV": {"Al": -1.63, "N": -1.63, "Au": -0.08, "Cu": -0.03}, "cells": [{"contact_face": "(111)", "contact_strains_percent": [1.9, -5.8], "area_angstrom2": 46.3, "formula": "Al54Au13Cu40N54", "electron_barrier_eV": 2.99, "hole_barrier_eV": 2.62, "interface_energy_J_per_m2": 2.19, "k_mesh": [6, 4, 1], "largest_force_eV_per_angstrom": 0.108, "relaxation_settled": true, "thickest_mixed_layer_angstrom": 0.0, "contact_atoms": 53, "contact_atoms_over_3.6_angstrom_from_the_semiconductors": 39, "structure_from_the_learned_potential": {"lattice_angstrom": [[0.0, 4.974, 0.0], [-9.318, 0.0, 0.0], [-2.097, -0.437, 39.529]], "species": ["Cu", "Cu", "Cu", "Cu", "Au", "Au", "Cu", "Cu", "Cu", "Cu", "Cu", "Au", "Au", "Cu", "Cu", "Cu", "N", "Al", "N", "N", "Al", "Al", "Al", "N", "Al", "Al", "N", "N", "N", "Al", "N", "N", "Al", "Al", "N", "N", "Al", "Al", "N", "Al", "Al", "N", "Al", "N", "Al", "N", "Al", "N", "Al", "N", "Al", "N", "Al", "N", "Al", "N", "Al", "N", "Al", "N", "Al", "N", "Al", "N", "Al", "N", "Al", "N", "Al", "N", "Al", "N", "Al", "N", "Al", "N", "Al", "N", "Al", "N", "Al", "N", "Al", "N", "Al", "N", "Al", "N", "Al", "N", "Al", "N", "Al", "N", "Al", "N", "Al", "N", "Al", "N", "Al", "Al", "Al", "N", "N", "N", "Al", "N", "N", "Al", "N", "Al", "N", "Al", "Al", "N", "Al", "N", "Al", "N", "N", "Al", "N", "Al", "Cu", "Cu", "Cu", "Au", "Cu", "Au", "Au", "Cu", "Cu", "Cu", "Cu", "Cu", "Cu", "Cu", "Cu", "Cu", "Cu", "Cu", "Cu", "Au", "Au", "Cu", "Cu", "Cu", "Cu", "Cu", "Cu", "Au", "Au", "Cu", "Cu", "Cu", "Cu", "Cu", "Cu", "Au", "Au"], "cartesian_positions_angstrom": [[-1.068, 0.431, -15.773], [-3.367, 1.616, -15.774], [-5.723, 0.516, -15.711], [-7.995, 4.283, -15.678], [-3.398, 4.083, -15.708], [-8.17, 1.826, -15.622], [-5.811, 3.014, -15.592], [-1.161, 2.894, -15.316], [-4.7, 1.881, -13.681], [-0.074, 4.453, -13.649], [-4.757, 4.423, -13.58], [-2.314, 0.76, -13.506], [-7.062, 0.609, -13.437], [-6.803, 3.088, -13.145], [-2.604, 3.214, -13.14], [-0.018, 2.065, -13.038], [-9.319, 3.079, -11.242], [-9.313, 4.954, -11.168], [-3.094, 3.119, -11.18], [-6.236, 3.101, -11.179], [-3.094, 4.97, -11.137], [-6.226, 4.952, -11.121], [-4.662, 2.51, -10.37], [-4.658, 0.617, -10.333], [-1.547, 2.501, -10.338], [-7.778, 2.495, -10.328], [-1.536, 0.608, -10.301], [-7.781, 0.603, -10.287], [-4.66, 3.086, -8.548], [-4.658, 4.981, -8.505], [-1.548, 3.083, -8.529], [-7.773, 3.08, -8.523], [-1.548, 4.976, -8.49], [-7.771, 4.973, -8.482], [-3.108, 0.6, -7.626], [-6.21, 0.599, -7.624], [-3.109, 2.501, -7.633], [-6.21, 2.5, -7.631], [-0.002, 0.599, -7.609], [-0.003, 2.496, -7.617], [-6.21, 0.012, -5.822], [-6.211, 3.086, -5.836], [-3.106, 0.012, -5.823], [-3.106, 3.086, -5.837], [-0.0, 0.01, -5.815], [-0.0, 3.087, -5.827], [-7.765, 2.501, -4.931], [-7.765, 0.602, -4.931], [-4.659, 2.501, -4.931], [-4.659, 0.602, -4.931], [-1.553, 2.501, -4.931], [-1.553, 0.602, -4.931], [-4.659, 0.014, -3.138], [-4.659, 3.089, -3.138], [-1.553, 0.014, -3.138], [-1.553, 3.089, -3.138], [-7.765, 0.014, -3.138], [-7.765, 3.089, -3.138], [-6.212, 2.501, -2.242], [-6.212, 0.602, -2.242], [-3.106, 2.501, -2.242], [-3.106, 0.602, -2.242], [0.0, 2.501, -2.242], [0.0, 0.602, -2.242], [-3.106, 0.014, -0.448], [-3.106, 3.089, -0.448], [0.0, 0.014, -0.448], [0.0, 3.089, -0.448], [-6.212, 0.014, -0.448], [-6.212, 3.089, -0.448], [-4.659, 2.501, 0.448], [-4.659, 0.602, 0.448], [-1.553, 2.501, 0.448], [-1.553, 0.602, 0.448], [-7.765, 2.501, 0.448], [-7.765, 0.602, 0.448], [-1.553, 0.014, 2.242], [-1.553, 3.089, 2.242], [-7.765, 0.014, 2.242], [-7.765, 3.089, 2.242], [-4.659, 0.014, 2.242], [-4.659, 3.089, 2.242], [-3.106, 2.501, 3.138], [-3.106, 0.602, 3.138], [0.0, 2.501, 3.138], [0.0, 0.602, 3.138], [-6.212, 2.501, 3.138], [-6.212, 0.602, 3.138], [0.0, 0.014, 4.931], [0.0, 3.089, 4.931], [-6.212, 0.014, 4.931], [-6.212, 3.089, 4.931], [-3.106, 0.014, 4.931], [-3.106, 3.089, 4.931], [-1.551, 2.499, 5.818], [-1.552, 0.602, 5.826], [-7.764, 2.5, 5.823], [-7.764, 0.602, 5.829], [-4.661, 2.5, 5.825], [-4.661, 0.601, 5.832], [-1.548, 4.987, 7.615], [-7.762, 4.989, 7.621], [-4.664, 4.991, 7.626], [-1.545, 3.088, 7.618], [-7.763, 3.09, 7.627], [-4.667, 3.088, 7.635], [-3.097, 2.491, 8.481], [-3.102, 0.601, 8.506], [-9.313, 0.597, 8.517], [-9.313, 2.491, 8.503], [-6.218, 0.599, 8.536], [-6.223, 2.494, 8.516], [-3.085, 3.114, 10.295], [-3.095, 5.005, 10.315], [-9.309, 4.994, 10.323], [-9.312, 3.098, 10.324], [-6.225, 5.003, 10.353], [-6.237, 3.105, 10.366], [-4.647, 2.481, 11.096], [-4.654, 0.642, 11.118], [-1.545, 0.62, 11.145], [-1.54, 2.462, 11.165], [-7.772, 0.617, 11.216], [-7.793, 2.466, 11.225], [-7.921, 4.661, 12.947], [-1.36, 0.142, 13.039], [-4.618, 0.794, 13.068], [-3.197, 3.183, 13.232], [-5.769, 3.45, 13.508], [-0.229, 2.635, 13.678], [-6.679, 1.0, 14.906], [-9.2, 0.256, 15.028], [-2.198, 1.33, 15.061], [-7.54, 3.44, 15.136], [-4.274, 4.773, 15.217], [-4.453, 2.254, 15.256], [-1.936, 3.866, 15.331], [-2.934, 2.562, 17.247], [-0.556, 3.776, 17.292], [-2.947, 5.01, 17.292], [-7.652, 4.92, 17.209], [-5.343, 1.168, 17.3], [-7.602, 2.378, 17.337], [-0.648, 1.305, 17.234], [-5.347, 3.66, 17.281], [-1.477, 4.973, 19.475], [-8.504, 1.238, 19.459], [-1.476, 2.49, 19.465], [-6.131, 2.5, 19.5], [-3.808, 3.747, 19.466], [-6.152, 4.989, 19.455], [-8.459, 3.731, 19.505], [-3.802, 1.259, 19.458], [-9.316, 2.516, 21.695], [-6.999, 3.77, 21.692], [-9.339, 5.015, 21.701], [-4.67, 4.944, 21.63], [-2.325, 1.208, 21.659], [-4.636, 2.46, 21.655], [-7.005, 1.285, 21.641], [-2.328, 3.682, 21.678]]}, "structure_relaxed_in_r2scan": {"lattice_angstrom": [[0.0, 4.974, 0.0], [-9.318, 0.0, 0.0], [-2.069, -0.436, 39.558]], "species": ["Cu", "Cu", "Cu", "Cu", "Au", "Au", "Cu", "Cu", "Cu", "Cu", "Cu", "Au", "Au", "Cu", "Cu", "Cu", "N", "Al", "N", "N", "Al", "Al", "Al", "N", "Al", "Al", "N", "N", "N", "Al", "N", "N", "Al", "Al", "N", "N", "Al", "Al", "N", "Al", "Al", "N", "Al", "N", "Al", "N", "Al", "N", "Al", "N", "Al", "N", "Al", "N", "Al", "N", "Al", "N", "Al", "N", "Al", "N", "Al", "N", "Al", "N", "Al", "N", "Al", "N", "Al", "N", "Al", "N", "Al", "N", "Al", "N", "Al", "N", "Al", "N", "Al", "N", "Al", "N", "Al", "N", "Al", "N", "Al", "N", "Al", "N", "Al", "N", "Al", "N", "Al", "N", "Al", "Al", "Al", "N", "N", "N", "Al", "N", "N", "Al", "N", "Al", "N", "Al", "Al", "N", "Al", "N", "Al", "N", "N", "Al", "N", "Al", "Cu", "Cu", "Cu", "Au", "Cu", "Au", "Au", "Cu", "Cu", "Cu", "Cu", "Cu", "Cu", "Cu", "Cu", "Cu", "Cu", "Cu", "Cu", "Au", "Au", "Cu", "Cu", "Cu", "Cu", "Cu", "Cu", "Au", "Au", "Cu", "Cu", "Cu", "Cu", "Cu", "Cu", "Au", "Au"], "cartesian_positions_angstrom": [[-1.081, 0.443, -15.799], [-3.358, 1.621, -15.817], [-5.737, 0.516, -15.742], [-8.006, 4.273, -15.695], [-3.398, 4.08, -15.712], [-8.171, 1.819, -15.642], [-5.819, 3.016, -15.641], [-1.148, 2.903, -15.323], [-4.713, 1.886, -13.75], [-0.101, 4.476, -13.673], [-4.774, 4.426, -13.611], [-2.343, 0.757, -13.518], [-7.079, 0.59, -13.447], [-6.777, 3.064, -13.097], [-2.648, 3.21, -13.119], [-0.026, 2.084, -13.025], [-9.312, 3.086, -11.229], [-9.307, 4.961, -11.175], [-3.083, 3.143, -11.158], [-6.233, 3.124, -11.152], [-3.079, 4.991, -11.147], [-6.232, 4.973, -11.133], [-4.655, 2.524, -10.374], [-4.655, 0.63, -10.339], [-1.538, 2.508, -10.339], [-7.776, 2.5, -10.325], [-1.527, 0.617, -10.286], [-7.781, 0.611, -10.271], [-4.657, 3.091, -8.545], [-4.656, 4.986, -8.521], [-1.544, 3.088, -8.524], [-7.771, 3.086, -8.516], [-1.545, 4.981, -8.495], [-7.769, 4.978, -8.485], [-3.107, 0.603, -7.628], [-6.205, 0.602, -7.626], [-3.106, 2.505, -7.637], [-6.207, 2.503, -7.634], [-0.0, 0.601, -7.605], [-0.0, 2.498, -7.617], [-6.21, 0.013, -5.826], [-6.211, 3.088, -5.836], [-3.107, 0.014, -5.828], [-3.106, 3.088, -5.838], [-0.0, 0.011, -5.816], [-0.0, 3.088, -5.826], [-7.765, 2.501, -4.931], [-7.765, 0.602, -4.931], [-4.659, 2.501, -4.931], [-4.659, 0.602, -4.931], [-1.553, 2.501, -4.931], [-1.553, 0.602, -4.931], [-4.659, 0.014, -3.138], [-4.659, 3.089, -3.138], [-1.553, 0.014, -3.138], [-1.553, 3.089, -3.138], [-7.765, 0.014, -3.138], [-7.765, 3.089, -3.138], [-6.212, 2.501, -2.242], [-6.212, 0.602, -2.242], [-3.106, 2.501, -2.242], [-3.106, 0.602, -2.242], [0.0, 2.501, -2.242], [0.0, 0.602, -2.242], [-3.106, 0.014, -0.448], [-3.106, 3.089, -0.448], [0.0, 0.014, -0.448], [0.0, 3.089, -0.448], [-6.212, 0.014, -0.448], [-6.212, 3.089, -0.448], [-4.659, 2.501, 0.448], [-4.659, 0.602, 0.448], [-1.553, 2.501, 0.448], [-1.553, 0.602, 0.448], [-7.765, 2.501, 0.448], [-7.765, 0.602, 0.448], [-1.553, 0.014, 2.242], [-1.553, 3.089, 2.242], [-7.765, 0.014, 2.242], [-7.765, 3.089, 2.242], [-4.659, 0.014, 2.242], [-4.659, 3.089, 2.242], [-3.106, 2.501, 3.138], [-3.106, 0.602, 3.138], [0.0, 2.501, 3.138], [0.0, 0.602, 3.138], [-6.212, 2.501, 3.138], [-6.212, 0.602, 3.138], [0.0, 0.014, 4.931], [0.0, 3.089, 4.931], [-6.212, 0.014, 4.931], [-6.212, 3.089, 4.931], [-3.106, 0.014, 4.931], [-3.106, 3.089, 4.931], [-1.551, 2.499, 5.821], [-1.552, 0.602, 5.826], [-7.765, 2.5, 5.827], [-7.764, 0.601, 5.83], [-4.662, 2.5, 5.828], [-4.661, 0.602, 5.832], [-1.552, 4.989, 7.619], [-7.765, 4.989, 7.624], [-4.667, 4.992, 7.628], [-1.548, 3.089, 7.616], [-7.766, 3.089, 7.628], [-4.671, 3.09, 7.632], [-3.102, 2.493, 8.484], [-3.106, 0.604, 8.503], [-9.316, 0.599, 8.514], [-9.318, 2.492, 8.51], [-6.22, 0.601, 8.53], [-6.224, 2.494, 8.524], [-3.091, 3.119, 10.276], [-3.104, 5.01, 10.318], [-9.315, 4.996, 10.324], [-9.319, 3.099, 10.317], [-6.229, 5.01, 10.353], [-6.241, 3.11, 10.352], [-4.647, 2.5, 11.11], [-4.66, 0.661, 11.113], [-1.552, 0.628, 11.129], [-1.552, 2.471, 11.169], [-7.778, 0.623, 11.201], [-7.798, 2.476, 11.232], [-7.882, 4.662, 12.93], [-1.395, 0.175, 13.03], [-4.675, 0.787, 13.066], [-3.193, 3.177, 13.256], [-5.756, 3.424, 13.539], [-0.256, 2.682, 13.637], [-6.66, 0.969, 14.906], [-9.186, 0.293, 14.993], [-2.171, 1.36, 15.084], [-7.562, 3.417, 15.134], [-4.258, 4.768, 15.218], [-4.446, 2.242, 15.283], [-1.908, 3.89, 15.342], [-2.912, 2.569, 17.263], [-0.558, 3.761, 17.324], [-2.939, 5.017, 17.294], [-7.642, 4.913, 17.201], [-5.336, 1.17, 17.303], [-7.593, 2.384, 17.353], [-0.626, 1.286, 17.233], [-5.333, 3.662, 17.28], [-1.474, 4.976, 19.484], [-8.498, 1.238, 19.472], [-1.468, 2.488, 19.479], [-6.119, 2.506, 19.51], [-3.797, 3.753, 19.474], [-6.151, 4.996, 19.45], [-8.447, 3.733, 19.515], [-3.803, 1.264, 19.461], [-9.308, 2.503, 21.681], [-6.974, 3.765, 21.695], [-9.32, 5.001, 21.705], [-4.659, 4.942, 21.635], [-2.314, 1.208, 21.653], [-4.621, 2.464, 21.653], [-6.991, 1.282, 21.644], [-2.313, 3.683, 21.695]]}}], "run_times": ["structure search with the learned potential PET-MAD (161 atoms): 606 s on 16 vCPUs (Intel Xeon).", "r²SCAN relaxation in our DFT code (161 atoms): 261 s on 16 vCPUs (Intel Xeon).", "r²SCAN single point in our DFT code (161 atoms): 1,324 s on 16 vCPUs (Intel Xeon)."]}